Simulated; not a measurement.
{"formula": "Mg3PtAu2Ga3", "space_group": "P-62m", "property": "electric field gradients and quadrupole couplings", "method": {"name": "r²SCAN", "program": "dft", "known_error": "These runs use's own PAW data, which differ from the ground state's."}, "notes": ["The gradients are for atoms at rest. Vzz is the tensor's principal value of largest size. A coupling is the size of eQVzz/h, for the isotope's tabulated quadrupole moment Q (Stone, IAEA, INDC(NDS)-0833, 2021).", "Spin–orbit coupling is left out, which can move the gradients at and beside Pt and Au. In our tests it moved some heavy elements' by next to nothing, and Bi's in Bi₂Se₃ by over half.", "We haven't compared a gradient at Pt with measurement, so the known error doesn't cover it."], "caution": "Some of these results are doubtful; see the notes after them.", "values": {"sites": {"Mg": {"Vzz_1e21_V_per_m2": 0.43, "asymmetry": 0.65, "isotope": "25Mg", "quadrupole_coupling_size_MHz": 2.07, "highest_NQR_line_MHz": 0.581}, "Pt": {"Vzz_1e21_V_per_m2": 17.1, "asymmetry": 0.0}, "Au": {"Vzz_1e21_V_per_m2": 25.3, "asymmetry": 0.0, "Vzz_axis": "along c", "isotope": "197Au", "quadrupole_coupling_size_MHz": 335, "highest_NQR_line_MHz": 167}, "Ga": {"Vzz_1e21_V_per_m2": -3.46, "asymmetry": 0.63, "isotope": "69Ga", "quadrupole_coupling_size_MHz": 14.3, "highest_NQR_line_MHz": 7.61}}}, "structure": {"cell": {"a": 7.205, "c": 3.484}, "sites": [["Mg", "3f", 0.3872, 0, 0], ["Pt", "1a", 0, 0, 0], ["Au", "2d", "1/3", "2/3", 0.5], ["Ga", "3g", 0.7339, 0, 0.5]], "relaxed_in": "r²SCAN", "starting_structure": "a calculated one from the Open Quantum Materials Database"}, "ground_state": {"method": "r²SCAN", "program": "dft", "energy_above_hull_meV_per_atom": 0, "magnetic_order": "none"}, "notes_on_the_results": {"notes": ["By Löwdin's projections in the DFT code, Au's d orbitals hold 9.71 electrons, and dxy + dx²−y² − (dxz + dyz)/2 − dz² is −0.06, with z along the axis of Vzz. These counts move charge from anions to cations, so they compare only between sites with like neighbours, and to about 0.03 electron. A positive imbalance makes Vzz more positive, but uneven p orbitals, which aren't counted, often outweigh it.", "The gradient at Pt is what is left of large parts that cancel.", "The gradient at Au is less sure than the known error says. Those of linear gold(I) were 11 to 38% too small, and those of square-planar gold(III) up to 1.9 mm/s off, most of all where the measured one is near zero.", "At Mg, Pt and Ga, a coarser mesh of k-points may change the gradient by up to a quarter, or by 0.04 × 10²¹ V/m² where it is small."]}, "run_times": {"this_property": ["r²SCAN single point with electric field gradients (9 atoms, 3,312 k-points): 81 s on 4 vCPUs (Intel Xeon).", "r²SCAN single point with electric field gradients on a coarser k-mesh as a check (9 atoms, 1,458 k-points): 72 s on 4 vCPUs (Intel Xeon).", "r²SCAN single point (9 atoms, 686 k-points): 33 s on 4 vCPUs (AMD EPYC).", "Together these used 12 vCPU-minutes."]}}